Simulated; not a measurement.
{"formula": "Fe(C4H4N8)(SCN)2·2H2O", "space_group": "P-1", "property": "lattice thermal conductivity", "of": {"temperature_K": 600}, "method": {"name": "the phonons' Boltzmann equation with three-phonon, four-phonon and isotope scattering, and wave-like tunnelling between branches, on forces from r²SCAN+rVV10", "program": "The DFT code, phono3py 4.13 and FourPhonon 1.3, with our own scripts for the force constants", "known_error": "In our tests near 300 K, some in PBEsol, crystals that were too anharmonic for this method or had imaginary modes came out at 0.3 to 4 times the measured value."}, "notes": ["An element's sites are numbered in the order in which the structure lists them.", "Wavevectors q are in the reciprocal axes of the conventional cell."], "caution": "Some of these results are doubtful; see the notes after them.", "values": {"conductivity_W_per_m_K": null}, "structure": {"cell": {"a": 5.861, "b": 6.671, "c": 8.668, "alpha": 84.17, "beta": 82.53, "gamma": 70.99}, "sites": [["Fe", "1a", 0, 0, 0], ["C", "2i", 0.0681, 0.7643, 0.7222], ["C", "2i", 0.2396, 0.3575, 0.2497], ["C", "2i", 0.3174, 0.1649, 0.7449], ["O", "2i", 0.3054, 0.7701, 0.041], ["N", "2i", 0.0369, 0.353, 0.3462], ["N", "2i", 0.0559, 0.5608, 0.5139], ["N", "2i", 0.0624, 0.1729, 0.1467], ["N", "2i", 0.1742, 0.1158, 0.835], ["N", "2i", 0.2575, 0.249, 0.1295], ["H", "2i", 0.2295, 0.7998, 0.6717], ["H", "2i", 0.3614, 0.4392, 0.2735], ["H", "2i", 0.3279, 0.764, 0.1518], ["H", "2i", 0.4574, 0.7881, 0.9863], ["S", "2i", 0.4784, 0.7643, 0.3735]], "relaxed_in": "r²SCAN+rVV10", "starting_structure": "a measured one from the Crystallography Open Database"}, "ground_state": {"method": "r²SCAN+rVV10", "program": "dft", "energy_above_hull_meV_per_atom": 336, "magnetic_order": "none", "kind_of_order_is_decided_in_this_method": false}, "notes_on_the_results": {"notes": ["The conductivity isn't settled, since the calculation gives its phonons a mean width of 21.5% of their frequencies, counting none as over 100%, which is too wide for the method, whose limit is 8%. That width may be the method's error, since the crystal has stiff bonds, with phonons up to 3416 cm⁻¹, and where such bonds swing, as in a molecular ion, this method can overstate four-phonon scattering. Without four-phonon scattering, whose calculated rates are unsure once they are so high, the mean width would be 2.9%. The fitted force constants give no imaginary phonon.", "Much of the heat would pass by tunnelling between modes, which this method overestimates in a crystal of weakly bound layers, chains or molecules. The solution itself came to 1.63 W/(m K), as a mean over directions. That and the figures below may be far off, and count as no values. In our tests, crystals that were too anharmonic mostly came out at 0.4 to 0.9 times their measured conductivities, but CuI at 4 times. The force constants were fitted to the forces in 142 randomly displaced supercells, with Born charges found by perturbation theory with r²SCAN.", "By direction, the solution came to 1.73 W/(m K) along a, 1.44 along b and 2.16 along c, and its principal values are 0.49, 1.95 and 2.46. The lowest lies 31° from the normal to a and c. The lowest isn't settled, since much of it is tunnelling between modes, which this method overestimates across weakly bound layers or chains. The middle principal value, 1.95, may be too high, since 73% of it is tunnelling between modes, which this method overestimates across weakly bound chains or molecules.", "The heat capacity is 2.63 MJ/(m³ K). In displacements as large as classical thermal motion's, the cubic forces are 18% of the harmonic ones. The strongest bonds set that figure, which says little of a loosely held atom. Over all the modes, most of which carry little heat, the phonons' widths are on average 21.5% of their frequencies, and would be 2.9% without four-phonon scattering. Four-phonon collisions make 43% of the scattering of those that carry the heat.", "Half of the heat is carried by phonons below 68 cm⁻¹, and nine tenths below 227, in a spectrum that reaches 3416 and whose widest gap runs from 2147 to 3225. Half is carried by free paths of over 2.3 nm, in modes that hold 1.3% of the heat capacity. Half is carried by phonons that are faster than 3.0 km/s, and half by those that live longer than 0.66 ps. These medians follow whichever modes still carry the heat, so more scattering can raise them.", "By frequency, in steps of 50 cm⁻¹ from zero, the shares of the heat are 37, 22, 4, 12, 19 and 2%, with 3% above 300. By branch, counted from the lowest at each wavevector, the first 6 carry 14, 21, 15, 6, 2 and 2%, and the other 81 together 40%.", "These are the 8 modes with the largest shares of the heat on this mesh of 175 wavevectors, each with its number of equivalent wavevectors, its frequency, speed and lifetime, and their joint share: branch 2 at q = (0, 0, 1/5), ×2, 28 cm⁻¹, 4.5 km/s, 6.9 ps, 5.5%; branch 3 at q = (1/7, 0, 0), ×2, 39 cm⁻¹, 5.0 km/s, 4.1 ps, 4.3%; branch 2 at q = (0, 1/5, 0), ×2, 29 cm⁻¹, 3.7 km/s, 5.2 ps, 3.7%; branch 3 at q = (0, 1/5, 0), ×2, 58 cm⁻¹, 5.5 km/s, 1.5 ps, 2.4%; branch 3 at q = (0, 1/5, −1/5), ×2, 46 cm⁻¹, 4.0 km/s, 2.8 ps, 1.8%; branch 1 at q = (0, 0, 1/5), ×2, 17 cm⁻¹, 2.5 km/s, 7.4 ps, 1.8%; branch 1 at q = (1/7, 0, 0), ×2, 17 cm⁻¹, 2.4 km/s, 6.8 ps, 1.7%; branch 2 at q = (0, 1/5, 1/5), ×2, 34 cm⁻¹, 3.3 km/s, 3.5 ps, 1.6%. The modes nearest Γ also stand for the longer waves that the mesh misses, so their shares, and those of the lowest frequencies, depend on the mesh. The four-phonon rates are sampled at random, so the lifetime and share of a mode that is scattered mostly that way can be far off.", "It would be 49% higher without four-phonon scattering, the same with one isotope of each element, and the same by relaxation times. Tunnelling between modes gives 63% of it, or 1.0 W/(m K), which is left out of the shares of the heat above. Our own correction for the longest sound waves, which phono3py's mesh samples poorly, gives 5% of the conductivity. In grains of 100 nm, whose walls scatter every phonon, it is 1.59 W/(m K), or 98% as much. That includes 1.0 W/(m K) of tunnelling, which was calculated again with the walls' scattering added to the modes' widths. Of the heat in those grains, tunnelling aside, half is carried below 74 cm⁻¹ and nine tenths below 229, and the lowest three branches carry 47%. Tunnelling isn't calculated again for the mean values without four-phonon scattering and with one isotope of each element, but is held at 1.0 W/(m K).", "By the fitted force constants, the lowest optical mode at Γ is 61 cm⁻¹, with 43% of its kinetic energy on S, 26% on N and 21% on C; and the lowest mode of the waves that double the cell, at q = (0, 0, 1/2), is 36 cm⁻¹, with 36% of its kinetic energy on N (11% on N4 and 11% on N3), 25% on Fe, 16% on C and 14% on O. Under 40 cm⁻¹ the fit can be off by tens of cm⁻¹, and can hide a weak instability. A mode can be low because its atoms are heavy, so these shares needn't show which atom is held most loosely.", "At 600 K its phonons are strongly damped. Heat then also shifts their frequencies, which is left out, and can change the value by a third or more. The widths and the four-phonon share may be too high, and the conductivity too low, since the crystal has stiff bonds, with phonons up to 3416 cm⁻¹, and where such bonds swing, as in a molecular ion, this method can overstate four-phonon scattering. Hydrogen's zero-point motion is large, and its effect on the force constants is left out. In our test, r²SCAN gave LiH 1.5 times its measured conductivity, and NaH 3 times a pressed pellet's.", "A separate calculation of its harmonic spectrum, by frozen waves, found no imaginary mode at its own wavevectors.", "The remaining notes are on the crystal's structure and ground state.", "Its volume ends 8% smaller than in the measured structure from which it began. The calculation leaves out thermal and zero-point expansion.", "An atom of Fe has a shortest bond of 1.90 Å, against 2.11 in the starting structure. So it may have ended in a lower spin state than the real crystal's, and then the structure, moments and gap aren't the real one's.", "With one of its ions in another spin state, the crystal lies about as low, and the real one may be in that state.", "At its size, the gap in r²SCAN+rVV10 is typically 20 to 40% too narrow, by our tests, and can be under half the real one."]}, "run_times": {"this_property": ["Drawing of randomly displaced supercells: 4 s on 4 vCPUs (AMD EPYC).", "r²SCAN+rVV10 single point, 146 runs: from 6 s (87 atoms, 2×2×2 k-mesh) to 53 s (145 atoms, 2×2×2 k-mesh) on 16 vCPUs, summing to 50 min.", "r²SCAN DFPT permittivity and Born charges with their ground state (29 atoms, 140 k-points, further k-points of its own for the field's response): 20 s on 16 vCPUs (AMD EPYC).", "phono3py and FourPhonon, phonon Boltzmann transport with three-phonon scattering and randomly sampled four-phonon processes, after a fit of force constants to given forces (29 atoms, 175 three-phonon q-points): 23 min on 32 vCPUs (AMD EPYC).", "Together these used 26 vCPU-hours."]}}